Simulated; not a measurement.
{"formula": "SmOF", "space_group": "R-3m", "property": "elastic stiffness", "method": {"name": "r²SCAN, from the stresses under strains of about 1% with the atoms relaxed, at 0 K", "program": "our DFT code", "known_error": "In our tests of r²SCAN on semiconductors and insulators without moments, the bulk modulus was typically 6% from the measured one (167 crystals), and the shear modulus 4%, mostly too high (57)."}, "notes": ["The constants are the independent ones, in Voigt's notation, with x along a and y in the plane of a and b.", "The first three moduli are a polycrystal's, as Hill's means of Reuss's and Voigt's bounds, and they give the sound speeds and the Debye temperature. The hydrostatic bulk modulus is a single crystal's, in the limit of zero pressure. The minimum conductivity is Cahill's estimate of what vibrations alone would carry in the same solid fully disordered, at high temperature, and isn't the crystal's.", "An elastically stable crystal can still have unstable vibrations.", "With 4f held in the core, any softening from those electrons' order or their response to a strain is left out. In our tests on 19 such crystals of trivalent lanthanides, eight of them elements, the bulk modulus was typically 4% from the measured one.", "The remaining notes are on the crystal's structure and ground state.", "Sm is calculated as trivalent, with its 4f electrons held in the core, so their moment and levels are left out. Its PAW file is pslibrary's, regenerated with an added f projector that was set by agreement with VASP.", "Sm's empty 4f level may really lie below the conduction band, and narrow the gap.", "The gap in r²SCAN is usually too narrow, unless a real 4f level lies inside it."], "structure": {"cell": {"a": 3.898, "c": 19.401}, "sites": [["Sm", "6c", 0, 0, 0.2419], ["O", "6c", 0, 0, 0.1215], ["F", "6c", 0, 0, 0.3697]], "relaxed_in": "r²SCAN", "starting_structure": "a calculated one from the Materials Project"}, "values": {"bulk_modulus_GPa": 141, "shear_modulus_GPa": 66.2, "young_modulus_GPa": 172, "poisson_ratio": 0.3, "elastically_stable": true, "elastic_constants_GPa": {"C11": 233, "C12": 103, "C13": 96.6, "C33": 213, "C44": 73.4, "C14": 16.3}, "density_g_per_cm3": 7.23, "hydrostatic_bulk_modulus_GPa": 141, "bulk_modulus_bounds_GPa": [141, 141], "shear_modulus_bounds_GPa": [64.6, 67.9], "universal_anisotropy_index": 0.26, "bulk_over_shear_modulus": 2.13, "young_moduli_along_x_y_z_GPa": [164, 164, 157], "linear_compressibilities_along_x_y_z_per_TPa": [2.2, 2.2, 2.7], "longitudinal_sound_speed_km_per_s": 5.63, "transverse_sound_speed_km_per_s": 3.03, "mean_sound_speed_km_per_s": 3.38, "debye_temperature_K": 416, "minimum_lattice_thermal_conductivity_W_per_m_K": 1.1}, "measured": ["Measured on SmOF (phase not stated): density 7.17 g/cm³."], "ground_state": {"method": "r²SCAN", "program": "our DFT code", "energy_above_hull_meV_per_atom": 0, "magnetic_order_without_4f_moments": "none"}, "run_times": {"this_property": ["Our DFT code, r²SCAN relaxation in a fixed cell for the elastic constants, 4 runs (6 atoms, 256 k-points): from 15 s (4 steps) to 18 s (5 steps) on 4 vCPUs (AMD EPYC), summing to 66 s."]}}